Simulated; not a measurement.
{"formula": "AgPtO3", "space_group": "Fd-3m", "property": "optical response and colour of a metal", "method": {"name": "r²SCAN", "program": "dft", "known_error": "In our tests on 21 metals, its reflectance near 633 nm missed the measured one by 4 percentage points in the median, but by 19 to 28 in copper, TiN and AuAl₂, and in an earlier test by 38 in VN."}, "notes": ["The spectrum is that of independent particles, without local fields or spin–orbit coupling. The free electrons' damping isn't calculated, but taken as 0.1 eV. The transitions between bands are smeared by 0.1 eV, and their lifetimes, which would smooth peaks and dips, are left out.", "A reflectance is a flat surface's at normal incidence, and the colour is that of its mirror reflection in daylight. They and ε are means over polarisations. The film is free-standing and has that mean ε, and the sunlight is AM1.5G. The sphere is far smaller than the wavelength, and a value for a range is a mean over photon energy. The dip is the lowest clear local minimum from 390 to 750 nm, and its place is only rough.", "r²SCAN puts the filled d bands of Ag too high, so any transitions from them begin too low, in a true metal by some tenths of an eV. These are the figures of the magnetic order that is given, and can change much with that order. The plasma energy and colour can be far off if the moments are false.", "The lowest plasmon is taken as the first energy at which ε₁ rises through zero with an ε₂ under 2, or under 5 if that zero is sharp. The strongest peak of energy loss can lie far higher.", "The remaining notes are on the crystal's structure and ground state.", "Without a U, r²SCAN can turn an insulating oxide or halide with moments into a metal.", "r²SCAN can give a metal moments that are too large, or that the real one lacks, and can choose the wrong order."], "caution": "The crystal's structure or ground state is in some doubt; see the notes after the results.", "values": {"unscreened_plasma_energy_of_free_electrons_eV": 1.54, "lowest_plasmon_eV": 6.2, "interband_onset_eV": null, "reflectance_percent": {"450 nm": 29, "550 nm": 19, "633 nm": 15, "650 nm": 15}, "permittivity_at_633_nm": {"ε1": 4.1, "ε2": 2.2}, "dip_in_reflectance": {"wavelength_nm": 620, "reflectance_percent": 15}, "interband_ε2": {"0.5 eV": 15, "0.75 eV": 6.2, "1 eV": 4.5, "1.25 eV": 8.6, "1.5 eV": 5.9, "2 eV": 1.9, "3 eV": 6.6, "5 eV": 8.7}, "colour_CIELAB": {"L*": 51, "a*": -1, "b*": -16, "C*": 16}, "sunlight_absorbed_by_an_opaque_piece_percent": 72, "daylight_through_a_10_nm_film_percent": 80, "absorption_of_a_small_sphere_in_water_um2_per_um3": {"400 to 700 nm": 5.2, "700 to 1350 nm": 10}, "mean_interband_ε2_from_800_to_2500_nm": 6.7}, "structure": {"origin_choice": 2, "cell": {"a": 10.036}, "sites": [["Ag", "16c", 0, 0, 0], ["Pt", "16d", 0.5, 0.5, 0.5], ["O", "48f", 0.4136, 0.125, 0.125]], "relaxed_in": "r²SCAN", "starting_structure": "a guess, made by putting other elements into another crystal's structure, and relaxing or resizing it with learned potentials"}, "ground_state": {"method": "r²SCAN", "program": "dft", "energy_above_hull_meV_per_atom": 36, "magnetic_order": "ferromagnetic"}, "notes_on_the_results": {"notes": ["The mean ε₁ first rises through zero at 0.85 eV, but with an ε₂ of 5.8 that is too damped to count as a plasmon. The lowest zero that is sharp, or has little loss, is the plasmon at 6.20 eV.", "Up to 8 eV, the mean ε₂ of the transitions between bands has local peaks of 8.8 at 1.3 eV, 10 at 4.6 eV and 4.6 at 6.6 eV. It is already over 1 at 0.3 eV, the lowest energy that is looked at, so no onset is given. A clear window, in which it stays under 1 just above the plasmon, is looked for only where the plasmon lies under 5 eV.", "Between 0.5 and 5 eV, a small sphere of it in water absorbs with its most prominent peak at 1.54 eV, where its cross-section for each volume is 15 μm² per μm³ and ε is 2.1 + 5.3i. By 5 eV that cross-section has risen further, to 51. The sphere's plasmon needs ε₁ near −3.5 and a small ε₂.", "The remaining notes are on the crystal's structure and ground state.", "The crystal lies 36 meV per atom above another structure of this formula, one from our own calculations in space group Cmmm.", "The Ag and Pt ions lie on a symmetry axis and, by a rough count from the net moment, may have their d level partly filled, and no run started from a Jahn–Teller distortion that alternates from ion to ion. So r²SCAN could have missed a gap that needs such a distortion, or an order of the orbitals or charges."]}, "run_times": {"this_property": ["r²SCAN single point with independent-particle optics (20 atoms, 8×8×8 k-mesh, 212 bands, k·p interpolation between the k-points, spin-polarised): 53 s on 16 vCPUs (AMD EPYC)."]}}